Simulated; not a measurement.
{"formula": "CsIn2CrF6", "space_group": "Pnnm", "property": "effective masses", "method": {"name": "r²SCAN+U without spin–orbit coupling or phonons, as the bare bands' conductivity masses, averaged over each edge's carriers at 300 K", "program": "The DFT code and BoltzTraP2 26.3.1"}, "notes": ["A carrier's mass is the harmonic mean over directions.", "The distance to the next band is the least at one k-point, among the states within 0.1 eV of the edge.", "A density-of-states mass is that of one band with both spins which would hold as many carriers.", "Spin–orbit coupling on its heavy atoms can change the masses markedly.", "The moments are held in their order, which a real crystal may have lost at 300 K. Another order, even of nearly the same energy, can halve or double a heavy mass.", "These masses can depend strongly on the U, and with the same U two codes differed by a quarter in one of our tests. Real carriers in such a crystal may hop as small polarons, which are left out.", "Coordinates of k are in the reciprocal axes of the conventional cell.", "The remaining notes are on the crystal's structure and ground state.", "In our tests on five chlorides and bromides, the gap in r²SCAN with a U was up to 1.5 eV too narrow. We have tested no fluoride, whose gap may be several eV too narrow.", "r²SCAN+U can choose the wrong magnetic order, or give one to a crystal that really has none."], "caution": "Some of these results are doubtful; see the notes after them.", "structure": {"cell": {"a": 7.348, "b": 9.185, "c": 5.898}, "sites": [["Cs", "2a", 0, 0, 0], ["In", "4g", 0.4386, 0.2375, 0], ["Cr", "2c", 0, 0.5, 0], ["F", "4g", 0.1218, 0.3141, 0], ["F", "8h", 0.1602, 0.5676, 0.2367]], "relaxed_in": "r²SCAN+U (U = 1 eV on Cr)", "starting_structure": "a calculated one from the Alexandria database"}, "values": {"electron_mass_mₑ": 1.3, "electron_masses_by_direction_mₑ": {"along b": 1.2, "along a": 1.2, "along c": 1.6}, "electron_density_of_states_mass_mₑ": 0.75, "effective_density_of_conduction_states_at_300_K_per_cm3": 1.6e+19, "conduction_bottom_at": "Γ", "distance_to_the_next_conduction_band_of_its_spin_eV": 0.36, "distance_to_the_conduction_bottom_of_the_other_spin_eV": 0.51, "hole_mass_mₑ": 6.0, "hole_masses_by_direction_mₑ": {"along a": 3.2, "along c": 8.1, "along b": 15}, "hole_density_of_states_mass_mₑ": 5.8, "effective_density_of_valence_states_at_300_K_per_cm3": 3.5e+20, "valence_top_at": "near k = (0, 0.33, 0)", "distance_to_the_next_valence_band_of_its_spin_eV": 0.0, "distance_to_the_valence_top_of_the_other_spin_eV": 0.05}, "ground_state": {"method": "r²SCAN+U", "program": "dft", "energy_above_hull_meV_per_atom": 56, "magnetic_order": "ferromagnetic", "kind_of_order_is_decided_in_this_method": false}, "notes_on_the_results": {"notes": ["HSE06 puts the valence top at Γ, so the holes' masses may differ from these.", "The remaining notes are on the crystal's structure and ground state.", "The crystal's relaxation began in space group P2_1/c with 20 atoms in the primitive cell, and ended within 0.03 Å of the higher symmetry of space group Pnnm.", "The magnetic order is undecided, since the lowest states are too close to rank with confidence.", "The gap depends on the order: in r²SCAN+U and on the same k-points, another state, with opposed spins and no net moment, has a gap that is 0.19 eV wider."], "on_the_method": {"known_error": "We have no test on magnets or on bands as narrow as its holes', whose masses depend strongly on the functional and the U, and whose real carriers often hop as small polarons."}}, "run_times": {"this_property": ["r²SCAN+U single point with band energies, 7 runs (20 atoms, 96 k-points, spin-polarised): from 10 s (bands at 1 k-point) to 98 s (bands at 258 k-points) on 16 vCPUs, summing to 6.8 min.", "BoltzTraP2, band interpolation and Boltzmann transport (20 atoms, 12 bands, 591 irreducible k-points): 26 s on 4 vCPUs (AMD EPYC).", "Together these used 1.8 vCPU-hours."]}}